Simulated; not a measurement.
{"formula": "NbRhSb", "space_group": "F-43m", "property": "Raman spectrum", "method": {"name": "harmonic modes at Γ, from force constants by displacements in r²SCAN", "program": "The DFT code, with our own scripts for the modes and their symmetries", "known_error": "In our tests on 8 metals, half of 23 measured Raman lines were met within 2.1%, but three were 13 to 15% off."}, "notes": ["Only a few kinds of bond are examined in naming a mode's motion, so it may also stretch others.", "The lines' areas aren't calculated.", "Scattering by magnons is left out.", "The k-points can move a metal's low modes far: in our tests a denser mesh raised one by half in one metal, and made a large imaginary one real in another.", "Wavevectors q are in the reciprocal axes of the conventional cell.", "The values leave out spin–orbit coupling.", "The remaining notes are on the crystal's structure and ground state.", "r²SCAN can give a metal moments that are too large, or that the real one lacks, and can choose the wrong order."], "caution": "Some of these results are doubtful; see the notes after them.", "values": {"lines_allowed_by_symmetry": 2, "strongest_line_cm-1": null, "strongest_line_percent_of_area": null, "strongest_line_efficiency_1e-9_per_cm_per_sr": null, "total_efficiency_1e-9_per_cm_per_sr": null, "lines": [{"frequency_cm-1": 179, "symmetry": "T2", "kinetic_energy_and_motion": "Sb 51%, Nb 47%"}, {"frequency_cm-1": 207, "symmetry": "T2", "kinetic_energy_and_motion": "Rh 66%, Nb 23%; stretches Rh–Sb"}], "optical_modes_by_where_symmetry_allows_them": {"Raman and infrared": "2T2"}}, "structure": {"cell": {"a": 6.191}, "sites": [["Nb", "4a", 0, 0, 0], ["Rh", "4c", 0.25, 0.25, 0.25], ["Sb", "4b", 0.5, 0.5, 0.5]], "relaxed_in": "r²SCAN", "starting_structure": "a calculated one from the Materials Project"}, "ground_state": {"method": "r²SCAN", "program": "dft", "energy_above_hull_meV_per_atom": 160, "magnetic_order": "ferromagnetic"}, "notes_on_the_results": {"notes": ["In r²SCAN the crystal has no gap, so any laser would be in resonance.", "Its harmonic spectrum, by frozen waves, has a mode of 28i cm⁻¹ at q = (1/2, 1/2, 0), so the crystal may distort at 0 K, and all of this is for the undistorted structure. r²SCAN can invent an imaginary mode in a magnetic metal: in our test it gave a stable ferromagnet (hcp Co) a large one, in two programs.", "The remaining notes are on the crystal's structure and ground state.", "Learned potentials relaxed some other structures of this formula and put them higher, and DFT didn't calculate them, so one may still be lower."]}, "run_times": {"this_property": ["r²SCAN finite-difference Γ-point phonons with their ground state (3 atoms, 15×15×15 k-mesh, spin-polarised): 84 s on 16 vCPUs (AMD EPYC)."]}}